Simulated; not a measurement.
{"formula": "RhPt2Zn", "space_group": "Cmmm", "property": "Bader charges", "method": {"name": "r²SCAN, with Bader's analysis of the density", "program": "our DFT code", "known_error": "In our tests on over 100 crystals, our DFT code's and VASP's mean charges of an element differed by 0.01 e in the median, and by about 0.3 e at most, in perchlorates, where our DFT code's match a calculation with all the electrons."}, "notes": ["A Bader charge is not an oxidation state: in a salt it's usually smaller, and in an alloy it also counts how the atoms share the space.", "Our own script averages the atoms' charges, and gives any maximum of the density on a bond between two like atoms of a non-metal or metalloid to those atoms.", "Electrons between the atoms, as in an electride, count as an atom's unless the density has a maximum there.", "The values leave out spin–orbit coupling."], "values": {"mean_charges_e": {"Rh": 0.09, "Pt": -0.4, "Zn": 0.71}, "mean_basin_volumes_Å3": {"Rh": 13.8, "Pt": 16.7, "Zn": 10.1}}, "structure": {"cell": {"a": 5.514, "b": 7.584, "c": 2.747}, "sites": [["Rh", "2a", 0, 0, 0], ["Pt", "4f", 0.25, 0.25, 0.5], ["Zn", "2b", 0.5, 0, 0]], "relaxed_in": "r²SCAN", "starting_structure": "a calculated one from the Alexandria database"}, "ground_state": {"method": "r²SCAN", "program": "our DFT code", "energy_above_hull_meV_per_atom": 0, "magnetic_order": "none"}, "run_times": {"this_property": ["Our DFT code, r²SCAN single point with Bader charges (4 atoms, 3,456 k-points): 31 s on 4 vCPUs (AMD EPYC)."]}}